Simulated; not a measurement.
{"formula": "Y2Ag2Ga3", "space_group": "Cmcm", "property": "orbital make-up of the electronic states", "method": {"name": "r²SCAN, with Löwdin's projections of the states", "program": "our DFT code", "known_error": "In our tests on 61 crystals, our DFT code and VASP agreed within 0.05 eV on a centre and 1 point on a share nine times in ten, but another choice of orbitals often changes a share by 10 to 60% of itself, and typically moves a centre by 0.1 eV, or by 0.3 for an early metal's d and 0.7 for a metal's p."}, "notes": ["Our DFT code projects the states on free atoms' orbitals, made orthogonal by Löwdin's method, and our own script averages over energy, so counts and shares are approximate.", "A shell's centre is the mean energy of the middle 80% of its filled states, over all its element's atoms, and its marks are the means around their 10% and 90% points. Its count includes its share of the bonds, so a formally empty shell has one too.", "Energies are from the Fermi level, and states are counted down to −12 eV, or −17 for Y 4d, Ga 4s and Ga 4p. A shell may have gaps between its marks, so its centre is a mean and needn't be a level. Weight in a distant band can pull a mark far out, and the centre too.", "Densities of states are of both spins, and are converged to about 5%, except beside narrow peaks and in dips. Those at the Fermi level are averaged over about 0.1 eV, so beside a steep edge they take in its tail.", "The rest of the states lies in shells that aren't named, such as most elements' outer s, or in no orbital, as between the atoms. Most metals' empty p shells aren't projected on, so their neighbours' counts and shares take in part of that weight.", "The d shell of Y is wide enough to take in part of the neighbours' states, so its weight in the filled states and at the Fermi level can be too high."], "values": {"filled_shells": {"Y 4d": {"electrons_per_atom": 2.0, "centre_eV": -2.04, "lower_mark_eV": -6.6, "upper_mark_eV": -0.2}, "Ag 4d": {"electrons_per_atom": 9.7, "centre_eV": -5.24, "lower_mark_eV": -6.0, "upper_mark_eV": -4.2}, "Ga 4s": {"electrons_per_atom": 1.1, "centre_eV": -6.66, "lower_mark_eV": -8.6, "upper_mark_eV": -2.4}, "Ga 4p": {"electrons_per_atom": 2.5, "centre_eV": -2.4, "lower_mark_eV": -6.2, "upper_mark_eV": -0.4}}, "states_at_the_fermi_level_per_eV_per_atom": 0.62, "mean_states_per_eV_per_atom_in_ranges_from_the_fermi_level": {"−1.5 to 0 eV": 0.56, "−0.3 to 0 eV": 0.63, "0 to 0.3 eV": 0.52, "0 to 1.5 eV": 0.34}, "shares_at_the_fermi_level_percent": {"Ga 4p": 44, "Y 4d": 42, "Ag 4d": 6, "Ga 4s": 2, "the rest": 6}, "states_at_the_fermi_level_per_eV_per_atom_of_its_element": {"Y 4d": 0.92, "Ag 4d": 0.13, "Ga 4s": 0.026, "Ga 4p": 0.64}}, "structure": {"cell": {"a": 4.233, "b": 18.68, "c": 7.256}, "sites": [["Y", "4c", 0, 0.0547, 0.25], ["Y", "4c", 0, 0.8454, 0.25], ["Ag", "8f", 0, 0.3131, 0.5551], ["Ga", "4c", 0, 0.2261, 0.25], ["Ga", "8f", 0, 0.4429, 0.0779]], "relaxed_in": "r²SCAN", "starting_structure": "a calculated one from the Alexandria database"}, "ground_state": {"method": "r²SCAN", "program": "our DFT code", "energy_above_hull_meV_per_atom": 43, "magnetic_order": "none"}, "notes_on_the_results": {"notes": ["Within 1.5 eV of the Fermi level the density of states, per eV and atom and averaged over about 0.1 eV, is highest (0.71) at −0.60 eV. It stays above half of that from −2.33 to +0.62 eV, which reaches beyond those 1.5 eV. Within 1.5 eV of the Fermi level it is lowest (0.14) at +1.00 eV."]}, "run_times": {"this_property": ["Our DFT code, r²SCAN single point with density of states (14 atoms, 405 k-points, 2,304-point k-mesh for the density of states): 72 s on 16 vCPUs (AMD EPYC)."]}}